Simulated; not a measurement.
{"formula": "C20H14ClNO3", "space_group": "P-1", "property": "relaxed structure and formation energy", "method": {"name": "r²SCAN+rVV10", "program": "dft", "known_error": "On molecular and organic crystals with hydrogen in our tests, none with a Hubbard U, it put 14 formation energies 0.1 eV per atom below their measured enthalpies, and made volumes 5% too small, on average. Its competing phases and elements may have used any of our builds. Put on one zero, their energies agreed within 0.13 meV per atom in nine of ten, but about one magnetic run in fifty ended in another state."}, "notes": ["The hull is built from a list of measured and predicted phases of these elements, in the same method. Most of those were relaxed by a learned potential and then loosely by DFT, which in a few left the potential's cell as it was.", "The formation energy leaves out zero-point energy, which matters with so much hydrogen, and in our tests those of compounds rich in N–H bonds lay 0.06 to 0.19 eV per atom below their measured enthalpies.", "The cohesive energy is relative to free atoms, and not to free molecules.", "An organic compound can lie far above the hull and still keep, since its bonds change only over high barriers.", "The groups are judged by their atoms' distances, and leave out bonds to metals.", "A label such as C1 counts that element's sites, in the structure's order.", "The formation energy is relative to graphite, H₂ molecules, O₂ molecules, N₂ molecules and Cl₂ molecules.", "Our list of phases has no other structure of this formula, so none was compared.", "In a crystal of molecules, the gap in r²SCAN+rVV10 was typically 35 to 45% narrower than by G₀W₀ in our tests."], "caution": "Some of these results are doubtful; see the notes after them.", "structure": {"cell": {"a": 6.724, "b": 8.624, "c": 14.262, "alpha": 94.5, "beta": 100.71, "gamma": 107.56}, "sites": [["C", "2i", -0.0214, 0.0086, 0.2383], ["C", "2i", 0.0436, 0.1647, 0.1119], ["C", "2i", 0.0826, 0.8881, 0.8222], ["C", "2i", 0.1591, 0.9601, 0.2367], ["C", "2i", 0.1836, 0.2843, 0.9954], ["C", "2i", 0.2251, 0.7323, 0.4956], ["C", "2i", 0.1935, 0.6121, 0.4182], ["C", "2i", 0.2193, 0.3724, 0.919], ["C", "2i", 0.2281, 0.1187, 0.1083], ["C", "2i", 0.2852, 0.0168, 0.1721], ["C", "2i", 0.3186, 0.1968, 0.0335], ["C", "2i", 0.4312, 0.8226, 0.5456], ["C", "2i", 0.4007, 0.3767, 0.8826], ["C", "2i", 0.3682, 0.5805, 0.3914], ["C", "2i", 0.3363, 0.451, 0.3089], ["C", "2i", 0.4372, 0.4675, 0.802], ["C", "2i", 0.4253, 0.3291, 0.5575], ["C", "2i", 0.3936, 0.2076, 0.4814], ["C", "2i", 0.4986, 0.2012, 0.9959], ["C", "2i", 0.4613, 0.7082, 0.0778], ["H", "2i", 0.0891, 0.7561, 0.5169], ["H", "2i", 0.0694, 0.6599, 0.9571], ["H", "2i", 0.0324, 0.5417, 0.3788], ["H", "2i", 0.1329, 0.4952, 0.8272], ["H", "2i", 0.22, 0.8497, 0.8171], ["H", "2i", 0.1977, 0.8786, 0.2859], ["H", "2i", 0.1699, 0.3729, 0.2873], ["H", "2i", 0.2902, 0.3564, 0.5776], ["H", "2i", 0.2328, 0.1368, 0.4422], ["H", "2i", 0.4557, 0.9165, 0.6056], ["H", "2i", 0.3226, 0.7006, 0.1078], ["H", "2i", 0.4258, 0.9804, 0.1712], ["H", "2i", 0.397, 0.8665, 0.9765], ["H", "2i", 0.561, 0.6242, 0.6751], ["O", "2i", 0.0804, 0.4488, 0.8836], ["O", "2i", 0.311, 0.5334, 0.7618], ["O", "2i", 0.3818, 0.5279, 0.2243], ["N", "2i", 0.0178, 0.2628, 0.0422], ["Cl", "2i", 0.1748, 0.0643, 0.6791]], "relaxed_in": "r²SCAN+rVV10", "before_relaxation": {"source": "a measured one from the Crystallography Open Database", "space_group": "P-1", "cell": {"a": 6.977, "b": 8.834, "c": 14.571, "alpha": 93.37, "beta": 102.68, "gamma": 108.42}, "sites": [["C", "2i", 0.0043, 0.0207, 0.2376], ["C", "2i", 0.0575, 0.1706, 0.1124], ["C", "2i", 0.057, 0.8793, 0.8216], ["C", "2i", 0.1727, 0.9715, 0.2348], ["C", "2i", 0.1822, 0.2864, 0.9958], ["C", "2i", 0.1819, 0.6899, 0.4729], ["C", "2i", 0.1985, 0.5803, 0.3979], ["C", "2i", 0.2108, 0.3726, 0.9202], ["C", "2i", 0.2303, 0.1241, 0.1072], ["C", "2i", 0.2876, 0.0238, 0.1701], ["C", "2i", 0.3117, 0.1997, 0.0322], ["C", "2i", 0.364, 0.7861, 0.5194], ["C", "2i", 0.377, 0.374, 0.882], ["C", "2i", 0.3848, 0.5805, 0.3869], ["C", "2i", 0.3976, 0.4637, 0.3138], ["C", "2i", 0.4035, 0.4633, 0.8011], ["C", "2i", 0.4413, 0.3121, 0.5553], ["C", "2i", 0.4467, 0.2049, 0.4863], ["C", "2i", 0.4782, 0.2027, 0.993], ["C", "2i", 0.4904, 0.7108, 0.0805], ["H", "2i", 0.0569, 0.6902, 0.4854], ["H", "2i", 0.0697, 0.6923, 0.9683], ["H", "2i", 0.0773, 0.509, 0.3571], ["H", "2i", 0.119, 0.491, 0.844], ["H", "2i", 0.1696, 0.8465, 0.8178], ["H", "2i", 0.2082, 0.9033, 0.2765], ["H", "2i", 0.2681, 0.3729, 0.2955], ["H", "2i", 0.3122, 0.3115, 0.5629], ["H", "2i", 0.3266, 0.1309, 0.4462], ["H", "2i", 0.3616, 0.8629, 0.5651], ["H", "2i", 0.3787, 0.7079, 0.1062], ["H", "2i", 0.4023, 0.9926, 0.1684], ["H", "2i", 0.4333, 0.8535, 0.9834], ["H", "2i", 0.4898, 0.5763, 0.661], ["O", "2i", 0.0743, 0.4496, 0.8884], ["O", "2i", 0.2893, 0.5364, 0.7666], ["O", "2i", 0.4355, 0.5436, 0.2311], ["N", "2i", 0.0283, 0.2668, 0.0432], ["Cl", "2i", 0.138, 0.0476, 0.6794]]}}, "values": {"formation_energy_eV_per_atom": -0.165, "energy_above_hull_meV_per_atom": 223, "cohesive_energy_eV_per_atom": 5.33, "band_gap_eV": 2.72, "gap_is_direct": true, "least_direct_gap_eV": 2.72, "density_g_per_cm3": 1.52, "volume_Å3_per_atom": 9.83, "magnetic_order": "none", "covalent_groups_of_non_metals_per_formula_unit": {"C20H14ClNO3": 1}, "dimensions_of_bonding": 0, "is_polar": false, "nearest_neighbours_Å": {"H–O": 1.0, "H–N": 1.01, "C–H": 1.08, "C–O": 1.24, "C–N": 1.37, "C–C": 1.38, "C–Cl": 1.74}, "neighbours": {"C1": "2 C at 1.38 and 1.40 Å (123° apart) and 1 Cl at 1.74 Å", "C2 and C5": "1 N at 1.37 to 1.38 Å and 2 C at 1.39 to 1.42 Å", "C3, C4, C6, C7, C10, C12, C17, C18, C19 and C20": "1 H at 1.08 to 1.09 Å and 2 C at 1.38 to 1.41 Å (C–C–C 116 to 121°)", "C8": "1 O at 1.34 Å and 2 C at 1.39 and 1.40 Å", "C9, C11, C13 and C14": "3 C at 1.39 to 1.49 Å", "C15": "2 H at 1.09 Å (110° apart), 1 O at 1.46 Å and 1 C at 1.49 Å (O–C–C 110°)", "C16": "2 O at 1.24 and 1.33 Å and 1 C at 1.46 Å", "H1, H3, H5, H6, H7, H8, H9, H10, H11, H12, H13 and H14": "1 C at 1.08 to 1.09 Å", "H2": "1 N at 1.01 Å, facing 1 O at 2.06 Å (N–H···O 143°)", "H4": "1 O at 1.00 Å, facing 1 O at 1.62 Å (O–H···O 150°)", "O1": "1 H at 1.00 Å and 1 C at 1.34 Å", "O2": "1 C at 1.24 Å", "O3": "2 C at 1.33 and 1.46 Å (118° apart)", "N": "1 H at 1.01 Å and 2 C at 1.37 and 1.38 Å (C–N–C 108°)", "Cl": "1 C at 1.74 Å"}, "lowest_mixture_of_other_formulas": [{"formula": "C", "share_of_atoms": 0.487}, {"formula": "H2O", "space_group": "R-3", "share_of_atoms": 0.231, "formation_energy_eV_per_atom": -1.067, "structure_is_from": "the Materials Project"}, {"formula": "NH4Cl", "space_group": "P-43m", "share_of_atoms": 0.154, "formation_energy_eV_per_atom": -0.706, "structure_is_from": "the Materials Project"}, {"formula": "CH4", "space_group": "I-43m", "share_of_atoms": 0.128, "formation_energy_eV_per_atom": -0.258, "structure_is_from": "the Materials Project"}], "energy_above_that_mixture_meV_per_atom": 223}, "measured": ["Measured at 298 K: a = 6.977 Å, b = 8.834 Å, c = 14.571 Å, α = 93.37°, β = 102.68° and γ = 108.42° (Rathore et al., Chemical communications (Cambridge, England), 2016; COD 7118947). The relaxed volume is 6.9% smaller. In the measured cell, the relaxed fractional coordinates put the farthest atom 0.78 Å from its measured place. One C atom's 3 nearest C in the measured crystal lie at a mean of 1.39 Å, and in the relaxed one the same atoms lie at a mean of 1.43 Å. Either the calculation or the measurement may be at fault, since published coordinates are often much less sure than the cell."], "notes_on_the_results": {"notes": ["DFT reaches this structure both by itself and after a learned potential has taken the relaxation's first steps. No distortion of lower symmetry was looked for, except any that an order of spins or orbitals brings, so the crystal may be unstable against one.", "The crystal's relaxation moved far from the starting structure.", "Its volume ends 7% smaller than in the measured structure from which it began. The calculation leaves out thermal and zero-point expansion.", "The strongest bonds, judged by their lengths, form separate C₂₀H₁₄O₃NCl groups, and the shortest contact between those is H–O at 2.06 Å. Between atoms other than H it is O–N at 2.93 Å.", "No moments survive from a start with parallel spins.", "The band gap is direct, at a point near k = (0.14, 0.28, 0.06). The valence bands are as high at a point near k = (0.14, 0.33, −0.19), to within 0.01 eV. Here k is in the reciprocal axes of the conventional cell."]}, "run_times": {"relaxation_and_ground_state": ["The learned potential PET-MAD, first guess at the structure, which DFT may not use (78 atoms): 1.7 min on 4 vCPUs (AMD EPYC).", "r²SCAN+rVV10 single point, 2 runs (78 atoms, 12 k-points, spin-polarised): 29 to 34 s each on 16 vCPUs.", "r²SCAN+rVV10 relaxation, 5 runs (78 atoms): from 26 s (18 k-points, 2 steps) to 89 s (12 k-points, 14 steps) on 16 vCPUs (Intel Xeon), summing to 4.9 min.", "r²SCAN+rVV10 single point with band energies, 2 runs (78 atoms, 18 k-points): 60 s (bands at 75 k-points) and 60 s (bands at 45 k-points) on 16 vCPUs (Intel Xeon).", "Together these used 2.2 vCPU-hours."]}}